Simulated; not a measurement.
{"formula": "Nb2CrMn", "space_group": "Fm-3m", "property": "magnetic moments under pressure", "method": {"name": "r²SCAN, from cells of slightly less and more volume with the shape and atoms relaxed, at 0 K", "program": "dft", "known_error": "In our tests of r²SCAN on three strongly magnetic metals, the net moment's fall with pressure was within 12% of the measured one in two of them, but three times too small in YFe₂, and in 29 crystals whose d ln m/d ln V was 1 or more, another meta-GGA found no magnetic order in half, and typically differed by a factor of two in the rest."}, "notes": ["The remaining notes are on the crystal's structure and ground state.", "r²SCAN puts the magnetic metals Cr, Fe and Co too low in energy beside many of their compounds, so one that has been made can seem unstable, most of all where that element is among its competing phases.", "r²SCAN can give a metal moments that are too large, or that the real one lacks, and can choose the wrong order."], "structure": {"cell": {"a": 6.149}, "sites": [["Nb", "8c", 0.25, 0.25, 0.25], ["Cr", "4a", 0, 0, 0], ["Mn", "4b", 0.5, 0.5, 0.5]], "relaxed_in": "r²SCAN", "starting_structure": "a calculated one from the Alexandria database"}, "values": {"log_moment_slope_with_log_volume": 5.61, "hydrostatic_bulk_modulus_GPa": 202}, "ground_state": {"method": "r²SCAN", "program": "dft", "energy_above_hull_meV_per_atom": 105, "magnetic_order": "ferromagnetic"}, "notes_on_the_results": {"notes": ["With 2% less and more volume (steps of 0.02 in ln V), and the shape and atoms relaxed, in the same magnetic order, the pressure changes by +4.24 and −3.83 GPa, which is a bulk modulus of 202 GPa.", "The integral of the spin density's size, which is 0.62 μB per atom, changes by −10.39% when squeezed and by +12.03% when stretched, so d ln m/d ln V is 5.61. The net moment changes by −0.029 and +0.027 μB per formula unit."]}, "run_times": {"this_property": ["r²SCAN relaxation in a fixed cell, 3 runs (4 atoms, 15×15×15 k-mesh, spin-polarised, 1 step): 4 to 13 s each on 16 vCPUs, summing to 22 s."]}}